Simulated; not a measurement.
{"formula": "LaRu3Si2", "space_group": "P6/mmm", "property": "surface energy and work function", "of": {"face": "(0 0 0 1)", "termination": "half a plane of Ru, with LaSi2 at 1.64 Å beneath it as cut"}, "method": {"name": "r²SCAN on a slab", "program": "dft", "known_error": "In our r²SCAN tests, work functions were 0.2 eV too low on average and up to 0.7 (37 faces of 16 crystals), and five elements' mean surface energies within 21% of measurement; compounds' are untested."}, "notes": ["The surface stress is rough: in our test on one face of a metal, it went from 0.8 to 1.9 N/m with the mesh and the thickness.", "The cut leaves half of one plane on each side, and a face that ends in a whole plane can have very different values.", "The cut breaks 19.7 La–Ru (3.39 Å), 19.7 Ru–Si (2.37 Å), 13.1 Ru–Ru (2.97 Å) and 3.3 La–La (3.28 Å) bonds per nm², for the two new faces together.", "The slab is bare and stoichiometric. A learned potential (PET-OMat) chose its cut and starting positions, from which r²SCAN relaxed it. A reconstruction may have been missed, and no other thickness was tried."], "values": {"surface_energy_J_per_m2": 2.24, "work_function_eV": 3.76, "tensile_surface_stress_averaged_over_directions_N_per_m": 2.6, "outer_atoms_move_out_from_slab_middle_A": {"Ru": {"least": -0.4, "greatest": -0.27}}}, "structure": {"cell": {"a": 5.936, "c": 3.277}, "sites": [["La", "1a", 0, 0, 0], ["Ru", "3g", 0.5, 0, 0.5], ["Si", "2c", "1/3", "2/3", 0]], "relaxed_in": "r²SCAN", "starting_structure": "a calculated one from the Materials Project", "slab": {"atoms": 60, "thickness_A": 16.4, "surface_cell": {"a": 5.94, "b": 10.28, "gamma": 90.0}}}, "ground_state": {"method": "r²SCAN", "program": "dft", "energy_above_hull_meV_per_atom": 94, "magnetic_order": "none"}, "notes_on_the_results": {"notes": ["Another cut of this face gives 2.4 J/m², as the mean of its two sides.", "Another cut of this face gives 2.29 J/m²."]}, "run_times": {"this_property": ["The learned potential PET-OMat, first guess at the structure, which DFT may not use (6 atoms): 13 s on 4 vCPUs (AMD EPYC).", "The learned potential PET-OMat, screening and relaxations of candidate slabs, 3 runs (at most 112 atoms): from 49 s (1 face) to 4.8 min (11 faces) on 16 vCPUs (AMD EPYC), summing to 6.7 min.", "r²SCAN relaxation in a fixed cell, 7 runs (cell with vacuum): from 26 s (30 atoms, 49 k-points, 5 steps) to 2.9 min (60 atoms, 18 k-points, 11 steps) on 16 vCPUs (AMD EPYC), summing to 10 min.", "r²SCAN single point, 10 runs: from 20 s (12 atoms, 1,200 k-points) to 2.1 min (60 atoms, 60 k-points, cell with vacuum) on 16 vCPUs (AMD EPYC), summing to 9.4 min.", "r²SCAN single point, 3 runs (6 atoms): from 16 s (2,000 k-points) to 46 s (1,920 k-points) on 4 vCPUs (AMD EPYC), summing to 1.8 min.", "Together these used 7.1 vCPU-hours.", "These runs were for 7 cuts of its faces together."]}}